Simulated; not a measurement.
{"material": "amorphous SiO₂/largely crystalline HfO₂ with an oxide layer of 75% Ce and 25% Ac", "family": "dipole layers between amorphous silica and largely crystalline hafnia", "design": {"dopant": "Ac", "codopant": "Ce", "share": 75}, "added_cations_1e14_per_cm2": {"Ac": 1.81, "Ce": 5.44}, "method": "Learned potentials made this structure. NEP89 quenched the two films, and PET-MAD relaxed them, and then, with every mass set to 25 u, melted the middle of the stack at 5000 K, held it at 3200 K for 4.5 ps, cooled it to 1400 K in 9 ps and then to 100 K, and relaxed it. r²SCAN at 500 eV (PAW, Γ point, dipole correction) then relaxed it for up to 12 steps, towards 0.12 eV/Å. Atoms tagged 0 stayed where the potentials put them, and those tagged 2 moved as one body. The undoped stacks' and crystalline oxides' values were calculated beforehand in the DFT code, with the same PAW files. A threshold shift is the vacuum step of a blank, which is the same stack with a layer of HfO₂, less this stack's.", "check_against_measurements": "This method missed its check: for six elements, differences between mean shifts were 0.32 V off, where 0.25 was allowed and predicting no change gives 0.44. That supports a large change's direction, and not its size. The other quantities are unchecked. No measured shift was compared for Ac. No measured shift was compared for Ce.", "limits": "There is no silicon channel, gate metal or fixed charge, and the layer was put at the interface by hand. The potentials have no explicit long-range electrostatics. PET-MAD's energies favour large dipoles more than r²SCAN's do, so it probably exaggerates differences between layers. The slab's free faces can set its gap. The melt's height is fixed by an assumed volume for each oxide, which the added thickness mostly repeats.", "note": "This is one small glass. Its step scatters from glass to glass by 0.6 to 1.2 V, depending on the layer, so only the mean of many is a prediction. A state's shares are as the DFT code divides it among the atoms, and another division would give other shares.", "zero_of_the_shifts": "The blank only adds HfO₂ to HfO₂, which should shift nothing, yet its vacuum step lies 0.26 ± 0.05 V from that of the stack with no layer, for an unknown cause. So the zero of these shifts is unsure by about that much, and those from the blank were mostly more negative than the measured ones.", "threshold_shift_of_all_cells_V": {"mean": -0.595, "standard_error": 0.069, "cells": 121, "mean_from_the_stack_with_no_layer": -0.328}, "r2SCAN": {"vacuum_step_hafnia_less_silica_eV": -1.524, "slab_gap_eV": 1.007, "highest_filled_state_shares": {"O": 0.93, "Si": 0.0, "Hf": 0.04, "Ce": 0.01, "Ac": 0.03}, "lowest_empty_state_shares": {"O": 0.03, "Si": 0.0, "Hf": 0.0, "Ce": 0.97, "Ac": 0.0}, "threshold_shift_V": -0.298, "largest_force_left_eV_per_angstrom": 0.089, "dopants": {"Ac": {"effective_coordination_number": 6.9, "oxygen_bond_angstrom": 2.591, "share_of_its_oxygens_on_Si": 0.29, "share_of_its_oxygens_on_Hf": 0.71}, "Ce": {"effective_coordination_number": 5.06, "oxygen_bond_angstrom": 2.226, "share_of_its_oxygens_on_Si": 0.58, "share_of_its_oxygens_on_Hf": 0.52}}, "Si_O_Si_bridges": 39, "oxygens_on_one_Si": 18, "O_O_bonds": 0}, "structure_from_the_learned_potentials": {"cell_angstrom": [10.5, 10.5, 29.0], "elements": "O O Si O O O O O O Si Si Si Si O O Si O Si O O O Si Si O O Si O O Si O O O O Si O Si Si O O Si O O O O O O O O Si O O O Si O O O O Si Si Si Si O Si Si O O O O O Si O O Hf O O Hf O Hf Hf O O O Hf Hf O O Hf O Hf O Hf O O O Hf O Hf O O O O O Hf O O O O O O O O O O O O O O O O Hf O O Hf Hf O O O Hf O O Hf Hf O O O Hf O O Hf Hf O Hf Hf Hf Ce Ac O Ce O O O O Ce Ce O Ac O Ce O Ce O O O O O O O", "tags": "11001001010010001110111011101010100111100110100101100101011000010011101021212121212121112222221211111221222211121111211111121122221122221221212211111111111111111111111", "positions_angstrom": [[5.602, 3.809, 13.036], [4.486, 8.464, 9.781], [0.344, 5.976, 6.063], [9.718, 9.804, 5.251], [2.94, 1.928, 8.431], [4.152, 6.838, 7.75], [7.251, 0.693, 5.136], [9.25, 5.886, 11.323], [0.529, 8.757, 7.37], [5.559, 2.414, 13.807], [0.458, 9.596, 8.742], [3.5, 6.407, 6.322], [0.118, 2.749, 15.206], [6.832, 5.11, 6.613], [0.654, 3.058, 7.794], [5.507, 4.121, 6.481], [7.074, 10.241, 9.614], [8.177, 9.334, 10.389], [7.912, 5.582, 9.015], [6.113, 8.684, 7.755], [1.028, 2.435, 10.355], [4.104, 2.948, 8.994], [7.84, 6.181, 10.513], [4.323, 5.068, 5.866], [0.333, 6.224, 13.66], [1.55, 7.803, 10.885], [0.142, 2.287, 13.646], [5.189, 3.599, 7.989], [1.337, 2.029, 8.824], [5.562, 2.706, 5.609], [3.87, 5.435, 12.017], [8.28, 10.356, 7.339], [4.886, 4.869, 15.911], [6.818, 10.139, 8.022], [4.544, 0.043, 5.219], [4.316, 1.526, 11.503], [5.05, 6.25, 15.117], [5.405, 8.823, 12.35], [9.6, 9.43, 9.629], [5.759, 1.071, 5.772], [3.595, 9.379, 7.37], [8.495, 7.431, 13.169], [3.239, 4.164, 9.618], [9.48, 6.137, 6.992], [4.948, 2.158, 10.144], [8.721, 3.647, 7.343], [3.735, 7.748, 5.36], [1.57, 8.924, 9.718], [0.486, 8.895, 5.736], [4.404, 2.06, 14.918], [7.685, 7.799, 10.413], [1.92, 6.02, 6.54], [4.563, 8.34, 8.174], [8.608, 8.47, 15.531], [1.916, 9.595, 5.291], [3.192, 2.521, 12.091], [0.292, 7.362, 5.166], [4.241, 9.03, 11.273], [5.416, 5.274, 12.405], [8.717, 0.44, 5.867], [3.476, 9.358, 5.741], [0.119, 4.393, 5.584], [10.071, 3.192, 6.578], [9.849, 6.832, 12.534], [9.642, 1.796, 5.866], [0.574, 0.648, 8.366], [0.277, 8.12, 11.923], [3.718, 0.056, 11.178], [5.774, 6.272, 13.66], [8.234, 5.179, 7.48], [8.337, 9.961, 11.888], [5.866, 0.78, 7.369], [6.802, 5.984, 22.338], [1.362, 3.734, 15.407], [5.053, 7.098, 22.047], [7.026, 8.59, 17.08], [6.8, 4.611, 23.81], [5.152, 5.182, 19.68], [1.554, 3.321, 23.438], [7.096, 8.648, 19.297], [3.303, 4.612, 23.809], [5.104, 9.562, 17.773], [8.553, 8.571, 23.434], [4.589, 0.362, 16.15], [1.555, 9.826, 21.851], [1.168, 7.247, 18.918], [8.56, 3.726, 19.82], [10.384, 0.477, 20.212], [3.301, 5.984, 22.335], [3.302, 9.861, 23.81], [10.303, 0.738, 22.334], [10.302, 4.614, 23.811], [3.303, 2.171, 23.864], [6.803, 7.421, 23.863], [1.124, 9.047, 19.734], [1.554, 4.575, 21.854], [1.373, 4.951, 19.462], [8.376, 7.17, 17.536], [0.893, 10.124, 18.021], [7.033, 5.881, 20.27], [3.178, 8.678, 19.752], [8.551, 4.576, 21.855], [8.553, 3.32, 23.437], [5.895, 7.428, 15.859], [10.303, 2.173, 23.862], [3.302, 7.42, 23.86], [5.053, 1.849, 22.047], [10.303, 7.424, 23.862], [4.352, 3.768, 18.55], [9.623, 8.586, 19.835], [6.634, 0.564, 20.149], [8.551, 9.825, 21.85], [8.796, 1.897, 18.656], [8.949, 0.277, 14.54], [0.009, 3.234, 20.001], [3.945, 0.675, 20.043], [8.552, 7.1, 22.046], [3.19, 5.589, 20.218], [6.167, 1.568, 17.367], [5.158, 1.964, 19.04], [10.161, 5.822, 20.307], [6.513, 3.353, 19.757], [8.451, 10.287, 19.566], [6.802, 0.735, 22.337], [1.727, 3.116, 18.362], [6.971, 2.299, 14.557], [10.302, 9.864, 23.803], [1.554, 8.571, 23.434], [5.052, 9.822, 21.853], [1.554, 1.852, 22.047], [8.595, 6.883, 19.444], [0.37, 1.702, 18.579], [5.054, 4.573, 21.852], [6.803, 2.171, 23.863], [6.803, 9.862, 23.809], [5.053, 8.568, 23.436], [3.476, 6.747, 14.982], [8.552, 1.852, 22.046], [3.302, 0.735, 22.338], [10.17, 9.698, 16.022], [1.552, 7.101, 22.045], [5.01, 9.369, 19.79], [10.302, 5.986, 22.338], [5.054, 3.32, 23.436], [10.151, 0.485, 12.74], [3.146, 7.536, 17.501], [1.936, 5.387, 17.468], [3.185, 3.582, 16.622], [0.804, 9.921, 14.226], [0.861, 8.015, 16.003], [9.27, 3.563, 15.613], [3.338, 9.478, 15.469], [2.142, 8.198, 14.156], [7.93, 1.692, 16.25], [6.446, 10.097, 15.549], [10.072, 5.874, 16.158], [3.639, 1.531, 17.441], [7.15, 8.909, 13.756], [8.542, 10.103, 17.495], [2.138, 4.266, 11.35], [8.914, 4.917, 18.349], [2.862, 8.237, 11.826], [0.054, 1.488, 16.35], [5.121, 6.829, 18.639], [5.468, 1.275, 12.64], [1.502, 6.263, 10.55], [6.542, 5.566, 11.265]]}, "structure_after_r2SCAN": {"cell_angstrom": [10.5, 10.5, 29.0], "elements": "O O Si O O O O O O Si Si Si Si O O Si O Si O O O Si Si O O Si O O Si O O O O Si O Si Si O O Si O O O O O O O O Si O O O Si O O O O Si Si Si Si O Si Si O O O O O Si O O Hf O O Hf O Hf Hf O O O Hf Hf O O Hf O Hf O Hf O O O Hf O Hf O O O O O Hf O O O O O O O O O O O O O O O O Hf O O Hf Hf O O O Hf O O Hf Hf O O O Hf O O Hf Hf O Hf Hf Hf Ce Ac O Ce O O O O Ce Ce O Ac O Ce O Ce O O O O O O O", "tags": "11001001010010001110111011101010100111100110100101100101011000010011101021212121212121112222221211111221222211121111211111121122221122221221212211111111111111111111111", "positions_angstrom": [[5.694, 3.855, 12.988], [4.507, 8.477, 9.779], [0.344, 5.976, 6.063], [9.718, 9.804, 5.251], [2.945, 1.944, 8.421], [4.152, 6.838, 7.75], [7.251, 0.693, 5.136], [9.273, 5.916, 11.317], [0.529, 8.757, 7.37], [5.743, 2.453, 13.739], [0.458, 9.596, 8.742], [3.5, 6.407, 6.322], [0.299, 2.8, 15.149], [6.832, 5.11, 6.613], [0.654, 3.058, 7.794], [5.507, 4.121, 6.481], [7.078, 10.256, 9.615], [8.187, 9.355, 10.387], [7.941, 5.605, 9.01], [6.113, 8.684, 7.755], [1.07, 2.42, 10.36], [4.113, 2.946, 8.997], [7.868, 6.209, 10.499], [4.323, 5.068, 5.866], [0.455, 6.232, 13.578], [1.584, 7.819, 10.86], [0.245, 2.354, 13.581], [5.189, 3.599, 7.989], [1.344, 2.029, 8.818], [5.562, 2.706, 5.609], [3.914, 5.498, 12.07], [8.28, 10.356, 7.339], [5.101, 5.029, 15.958], [6.818, 10.139, 8.022], [4.544, 0.043, 5.219], [4.385, 1.539, 11.5], [5.211, 6.362, 15.086], [5.429, 8.823, 12.356], [9.608, 9.434, 9.629], [5.759, 1.071, 5.772], [3.595, 9.379, 7.37], [8.609, 7.462, 13.207], [3.275, 4.151, 9.67], [9.48, 6.137, 6.992], [4.978, 2.137, 10.114], [8.721, 3.647, 7.343], [3.735, 7.748, 5.36], [1.593, 8.947, 9.705], [0.486, 8.895, 5.736], [4.632, 2.132, 14.895], [7.696, 7.826, 10.435], [1.92, 6.02, 6.54], [4.563, 8.34, 8.174], [8.741, 8.598, 15.503], [1.916, 9.595, 5.291], [3.283, 2.532, 12.121], [0.292, 7.362, 5.166], [4.281, 9.043, 11.267], [5.471, 5.324, 12.385], [8.717, 0.44, 5.867], [3.476, 9.358, 5.741], [0.119, 4.393, 5.584], [10.071, 3.192, 6.578], [9.926, 6.857, 12.503], [9.642, 1.796, 5.866], [0.574, 0.648, 8.366], [0.317, 8.163, 11.894], [3.761, 0.07, 11.212], [5.918, 6.316, 13.625], [8.234, 5.179, 7.48], [8.368, 9.982, 11.885], [5.866, 0.78, 7.369], [6.964, 6.088, 22.278], [1.576, 3.739, 15.311], [5.216, 7.202, 21.987], [7.179, 8.709, 17.06], [6.963, 4.715, 23.75], [5.322, 5.286, 19.62], [1.717, 3.424, 23.378], [7.265, 8.77, 19.263], [3.466, 4.716, 23.749], [5.27, 9.674, 17.73], [8.716, 8.675, 23.374], [4.727, 0.442, 16.114], [1.718, 9.93, 21.791], [1.293, 7.328, 18.865], [8.73, 3.852, 19.765], [10.563, 0.581, 20.146], [3.464, 6.088, 22.275], [3.465, 9.965, 23.75], [10.466, 0.842, 22.274], [10.465, 4.718, 23.751], [3.466, 2.274, 23.805], [6.966, 7.524, 23.803], [1.274, 9.137, 19.683], [1.717, 4.679, 21.794], [1.523, 5.058, 19.406], [8.479, 7.261, 17.487], [1.022, 10.187, 17.942], [7.215, 5.973, 20.213], [3.322, 8.787, 19.688], [8.714, 4.68, 21.795], [8.716, 3.424, 23.378], [6.042, 7.594, 15.756], [10.466, 2.276, 23.802], [3.465, 7.524, 23.8], [5.216, 1.953, 21.987], [10.466, 7.527, 23.802], [4.502, 3.853, 18.524], [9.776, 8.697, 19.782], [6.794, 0.683, 20.088], [8.714, 9.929, 21.79], [8.965, 2.014, 18.58], [9.094, 0.354, 14.471], [0.162, 3.326, 19.955], [4.103, 0.777, 19.999], [8.715, 7.204, 21.986], [3.354, 5.696, 20.142], [6.317, 1.68, 17.305], [5.329, 2.058, 19.002], [10.299, 5.908, 20.256], [6.686, 3.47, 19.679], [8.612, 10.402, 19.522], [6.965, 0.839, 22.277], [1.886, 3.215, 18.327], [7.203, 2.367, 14.408], [10.465, 9.968, 23.744], [1.717, 8.675, 23.374], [5.215, 9.926, 21.793], [1.717, 1.956, 21.987], [8.756, 6.996, 19.394], [0.532, 1.808, 18.528], [5.216, 4.677, 21.792], [6.966, 2.274, 23.803], [6.966, 9.966, 23.749], [5.216, 8.672, 23.376], [3.629, 6.824, 14.938], [8.715, 1.955, 21.986], [3.465, 0.839, 22.278], [10.342, 9.79, 15.989], [1.715, 7.204, 21.985], [5.165, 9.443, 19.748], [10.464, 6.09, 22.278], [5.216, 3.423, 23.376], [10.206, 0.549, 12.706], [3.304, 7.618, 17.463], [2.079, 5.458, 17.393], [3.366, 3.689, 16.591], [0.93, 9.99, 14.146], [0.998, 8.101, 15.929], [9.457, 3.606, 15.59], [3.488, 9.56, 15.386], [2.266, 8.251, 14.117], [8.075, 1.788, 16.193], [6.589, 10.217, 15.492], [10.174, 5.951, 16.121], [3.785, 1.621, 17.394], [7.21, 8.922, 13.746], [8.686, 10.215, 17.446], [2.181, 4.279, 11.401], [9.108, 5.022, 18.277], [2.894, 8.255, 11.801], [0.234, 1.533, 16.265], [5.315, 6.974, 18.627], [5.595, 1.306, 12.584], [1.525, 6.281, 10.546], [6.557, 5.593, 11.21]]}, "run_times": ["melt and quench of 2 cells with the learned potential PET-MAD, 64 runs (167 atoms): 2,176 to 5,663 s each on 4 vCPUs (AMD EPYC, Intel Xeon).", "r²SCAN relaxation, 126 runs (167 atoms): 623 to 8,731 s each on 16 vCPUs (AMD EPYC, Intel Xeon).", "HSE06 single point, 4 runs (167 atoms): 1,169 to 1,828 s each on 16 vCPUs (AMD EPYC, Intel Xeon).", "r²SCAN relaxation, with no result as it passed its time limit: 21,604 s on 16 vCPUs (Intel Xeon)."]}